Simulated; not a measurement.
{"material": "amorphous SiO₂/largely crystalline HfO₂ with an oxide layer of 75% Nb and 25% Ca", "family": "dipole layers between amorphous silica and largely crystalline hafnia", "design": {"dopant": "Ca", "codopant": "Nb", "share": 75}, "added_cations_1e14_per_cm2": {"Ca": 1.81, "Nb": 5.44}, "method": "Learned potentials made this structure. NEP89 quenched the two films, and PET-MAD relaxed them, and then, with every mass set to 25 u, melted the middle of the stack at 5000 K, held it at 3200 K for 4.5 ps, cooled it to 1400 K in 9 ps and then to 100 K, and relaxed it. r²SCAN at 500 eV (PAW, Γ point, dipole correction) then relaxed it for up to 12 steps, towards 0.12 eV/Å. Atoms tagged 0 stayed where the potentials put them, and those tagged 2 moved as one body. The undoped stacks' and crystalline oxides' values were calculated beforehand in the DFT code, with the same PAW files. A threshold shift is the vacuum step of a blank, which is the same stack with a layer of HfO₂, less this stack's.", "check_against_measurements": "This method missed its check: for six elements, differences between mean shifts were 0.32 V off, where 0.25 was allowed and predicting no change gives 0.44. That supports a large change's direction, and not its size. The other quantities are unchecked. No measured shift was compared for Ca. No measured shift was compared for Nb.", "limits": "There is no silicon channel, gate metal or fixed charge, and the layer was put at the interface by hand. The potentials have no explicit long-range electrostatics. PET-MAD's energies favour large dipoles more than r²SCAN's do, so it probably exaggerates differences between layers. The slab's free faces can set its gap. The melt's height is fixed by an assumed volume for each oxide, which the added thickness mostly repeats.", "note": "This is one small glass. Its step scatters from glass to glass by 0.6 to 1.2 V, depending on the layer, so only the mean of many is a prediction. A state's shares are as the DFT code divides it among the atoms, and another division would give other shares.", "zero_of_the_shifts": "The blank only adds HfO₂ to HfO₂, which should shift nothing, yet its vacuum step lies 0.26 ± 0.05 V from that of the stack with no layer, for an unknown cause. So the zero of these shifts is unsure by about that much, and those from the blank were mostly more negative than the measured ones.", "threshold_shift_of_all_cells_V": {"mean": -0.289, "standard_error": 0.073, "cells": 126, "mean_from_the_stack_with_no_layer": -0.029}, "r2SCAN": {"vacuum_step_hafnia_less_silica_eV": -1.372, "slab_gap_eV": 3.332, "highest_filled_state_shares": {"Si": 0.0, "O": 0.96, "Hf": 0.04, "Nb": 0.0, "Ca": 0.0}, "lowest_empty_state_shares": {"Si": 0.01, "O": 0.34, "Hf": 0.03, "Nb": 0.61, "Ca": 0.01}, "threshold_shift_V": -0.423, "largest_force_left_eV_per_angstrom": 0.14, "dopants": {"Ca": {"effective_coordination_number": 6.41, "oxygen_bond_angstrom": 2.478, "share_of_its_oxygens_on_Si": 0.15, "share_of_its_oxygens_on_Hf": 0.62}, "Nb": {"effective_coordination_number": 4.56, "oxygen_bond_angstrom": 1.911, "share_of_its_oxygens_on_Si": 0.24, "share_of_its_oxygens_on_Hf": 0.48}}, "Si_O_Si_bridges": 45, "oxygens_on_one_Si": 6, "O_O_bonds": 0}, "structure_from_the_learned_potentials": {"cell_angstrom": [10.5, 10.5, 29.0], "elements": "Si O O Si O O Si O O O O O O O O O O O Si Si O Si O O O O Si Si O O Si O O Si Si O Si O Si Si O O O O Si Si O O O O O O O Si Si O O O Si Si Si O O Si O O O Si O O O Si O O O O Hf O O O O Hf O O O O Hf O O O O O O Hf O Hf O O Hf O O O O Hf Hf Hf Hf Hf O Hf Hf Hf Hf O Hf Hf Hf O Hf O O O O Hf O Hf O O O O O O O O O O Hf O O Hf O Hf O O O Nb Ca Nb O O O O O O O Ca O O O Nb O O Nb Nb O O O O Nb", "tags": "0010011010001101100100001001101110110010011110000110110111001001011101011112112111121122221212222122122211212111212211221112211122121222112221121111111111111111111111111", "positions_angstrom": [[9.808, 4.388, 5.815], [6.827, 3.411, 7.609], [10.466, 7.095, 11.711], [0.954, 9.727, 6.263], [6.502, 7.398, 5.267], [5.003, 6.704, 9.578], [3.024, 4.5, 8.991], [2.878, 5.903, 8.171], [8.62, 7.293, 9.652], [0.759, 0.532, 5.277], [5.803, 4.938, 5.819], [9.678, 7.114, 7.271], [5.198, 6.163, 12.086], [4.435, 10.205, 10.861], [9.866, 4.404, 7.43], [3.33, 8.52, 9.008], [9.747, 0.011, 11.714], [4.779, 7.23, 7.104], [6.358, 0.833, 6.251], [8.5, 0.681, 10.895], [8.28, 4.0, 5.421], [10.03, 7.358, 5.708], [0.396, 3.266, 5.323], [7.738, 0.859, 7.15], [6.103, 4.408, 10.115], [0.888, 8.255, 5.582], [6.811, 3.658, 6.013], [9.6, 6.322, 10.569], [2.677, 7.142, 12.315], [4.859, 0.7, 6.967], [0.141, 4.246, 8.816], [10.268, 3.164, 12.431], [4.816, 10.405, 15.12], [3.263, 0.778, 7.401], [5.796, 3.296, 8.934], [3.491, 4.81, 10.537], [3.914, 7.117, 8.447], [10.159, 9.804, 7.285], [5.617, 0.835, 11.052], [6.037, 6.415, 6.462], [4.265, 3.652, 8.428], [2.644, 4.309, 16.561], [5.748, 1.868, 9.756], [1.661, 3.707, 8.76], [4.064, 6.717, 13.101], [0.844, 1.93, 6.128], [7.196, 6.24, 7.621], [6.655, 10.052, 5.27], [10.175, 5.834, 5.141], [1.711, 9.656, 10.64], [0.195, 5.685, 9.564], [2.39, 1.992, 6.691], [0.964, 6.782, 14.264], [3.154, 9.866, 9.902], [7.415, 8.677, 5.664], [7.038, 0.017, 11.131], [9.864, 3.22, 9.772], [3.102, 0.723, 8.998], [9.21, 0.554, 7.797], [8.287, 7.394, 8.039], [0.841, 10.215, 11.895], [6.299, 2.237, 5.406], [8.869, 8.301, 5.02], [1.13, 7.443, 12.794], [10.222, 1.77, 7.327], [1.594, 1.074, 12.307], [8.189, 2.238, 11.324], [4.997, 5.492, 10.629], [7.6, 8.695, 7.306], [8.974, 0.477, 9.368], [2.43, 9.941, 6.931], [9.236, 3.476, 11.237], [3.997, 2.671, 18.008], [1.076, 2.959, 18.31], [6.27, 5.609, 20.354], [6.197, 9.046, 23.969], [5.73, 3.733, 17.488], [2.688, 7.939, 19.986], [2.699, 9.049, 23.971], [1.052, 0.337, 18.367], [9.683, 8.011, 20.093], [9.702, 9.538, 18.647], [5.978, 2.834, 19.709], [4.444, 6.643, 21.967], [7.992, 8.207, 18.244], [6.118, 8.036, 19.918], [4.442, 2.646, 23.543], [9.696, 6.607, 23.928], [0.946, 9.368, 22.158], [2.696, 3.794, 23.98], [7.825, 0.32, 18.271], [6.193, 1.353, 23.914], [2.998, 1.984, 14.424], [2.696, 10.483, 22.437], [0.938, 1.398, 21.958], [6.198, 10.484, 22.441], [4.442, 1.393, 21.957], [0.829, 8.302, 18.167], [9.697, 10.487, 22.444], [9.697, 9.051, 23.976], [9.672, 5.451, 20.299], [4.447, 9.366, 22.152], [7.946, 1.397, 21.962], [4.448, 7.9, 23.547], [0.909, 1.652, 19.887], [7.668, 1.757, 19.775], [0.943, 2.645, 23.548], [2.676, 4.214, 18.698], [6.191, 3.794, 23.97], [0.884, 6.873, 19.825], [7.989, 6.755, 19.896], [9.8, 4.174, 18.317], [7.949, 7.9, 23.548], [9.722, 0.257, 20.268], [6.194, 5.234, 22.447], [2.694, 5.235, 22.453], [4.513, 6.696, 19.814], [0.916, 5.479, 18.328], [0.946, 7.902, 23.553], [9.694, 1.355, 23.918], [4.506, 5.224, 18.413], [2.662, 0.21, 20.303], [4.445, 0.106, 18.404], [9.696, 5.237, 22.454], [7.949, 6.646, 21.966], [2.643, 9.428, 18.638], [9.497, 2.746, 19.724], [6.211, 0.259, 20.272], [7.947, 4.12, 22.161], [7.95, 9.368, 22.155], [2.689, 5.493, 20.309], [2.696, 6.606, 23.924], [9.651, 3.086, 16.614], [2.692, 1.352, 23.909], [0.945, 4.121, 22.166], [6.199, 6.604, 23.918], [6.137, 9.428, 18.54], [0.271, 1.443, 14.896], [4.441, 4.117, 22.156], [7.944, 2.648, 23.548], [9.693, 3.796, 23.98], [4.36, 1.599, 19.819], [2.693, 2.769, 20.2], [0.942, 6.648, 21.97], [5.369, 2.825, 15.666], [8.663, 1.44, 16.526], [0.476, 8.536, 15.741], [2.303, 5.44, 15.194], [2.901, 7.117, 16.019], [8.859, 7.157, 15.6], [6.163, 8.448, 16.49], [2.712, 9.671, 16.448], [4.302, 8.156, 18.02], [5.333, 1.557, 12.512], [8.327, 5.694, 18.117], [2.042, 1.677, 16.611], [7.502, 2.732, 17.783], [8.792, 5.059, 11.261], [7.6, 1.325, 15.164], [1.043, 2.383, 13.608], [4.524, 7.881, 14.127], [0.95, 9.064, 13.08], [4.199, 8.559, 15.952], [4.832, 1.577, 14.401], [1.258, 4.131, 14.312], [6.411, 5.409, 16.386], [9.635, 10.215, 16.654], [3.736, 5.382, 14.016], [7.498, 6.905, 16.688]]}, "structure_after_r2SCAN": {"cell_angstrom": [10.5, 10.5, 29.0], "elements": "Si O O Si O O Si O O O O O O O O O O O Si Si O Si O O O O Si Si O O Si O O Si Si O Si O Si Si O O O O Si Si O O O O O O O Si Si O O O Si Si Si O O Si O O O Si O O O Si O O O O Hf O O O O Hf O O O O Hf O O O O O O Hf O Hf O O Hf O O O O Hf Hf Hf Hf Hf O Hf Hf Hf Hf O Hf Hf Hf O Hf O O O O Hf O Hf O O O O O O O O O O Hf O O Hf O Hf O O O Nb Ca Nb O O O O O O O Ca O O O Nb O O Nb Nb O O O O Nb", "tags": "0010011010001101100100001001101110110010011110000110110111001001011101011112112111121122221212222122122211212111212211221112211122121222112221121111111111111111111111111", "positions_angstrom": [[9.808, 4.388, 5.815], [6.827, 3.411, 7.609], [10.399, 7.187, 11.653], [0.954, 9.727, 6.263], [6.502, 7.398, 5.267], [4.998, 6.69, 9.569], [3.021, 4.5, 8.987], [2.878, 5.903, 8.171], [8.592, 7.302, 9.643], [0.759, 0.532, 5.277], [5.803, 4.938, 5.819], [9.678, 7.114, 7.271], [5.137, 6.231, 12.074], [4.438, 10.212, 10.835], [9.866, 4.404, 7.43], [3.344, 8.525, 8.996], [9.744, 0.059, 11.693], [4.779, 7.23, 7.104], [6.358, 0.833, 6.251], [8.483, 0.706, 10.878], [8.28, 4.0, 5.421], [10.03, 7.358, 5.708], [0.396, 3.266, 5.323], [7.738, 0.859, 7.15], [6.077, 4.4, 10.141], [0.888, 8.255, 5.582], [6.811, 3.658, 6.013], [9.57, 6.334, 10.551], [2.56, 7.095, 12.415], [4.859, 0.7, 6.967], [0.136, 4.253, 8.817], [10.247, 3.152, 12.383], [4.529, 10.697, 15.063], [3.263, 0.778, 7.401], [5.795, 3.3, 8.936], [3.472, 4.815, 10.535], [3.914, 7.117, 8.447], [10.159, 9.804, 7.285], [5.62, 0.846, 11.021], [6.037, 6.415, 6.462], [4.265, 3.652, 8.428], [2.061, 4.467, 16.28], [5.756, 1.851, 9.705], [1.654, 3.71, 8.768], [4.047, 6.825, 13.12], [0.844, 1.93, 6.128], [7.196, 6.24, 7.621], [6.655, 10.052, 5.27], [10.175, 5.834, 5.141], [1.703, 9.63, 10.603], [0.179, 5.691, 9.568], [2.39, 1.992, 6.691], [0.658, 6.913, 14.236], [3.156, 9.871, 9.888], [7.415, 8.677, 5.664], [7.036, 0.016, 11.116], [9.836, 3.231, 9.75], [3.084, 0.732, 8.992], [9.21, 0.554, 7.797], [8.287, 7.394, 8.039], [0.842, 10.28, 11.822], [6.299, 2.237, 5.406], [8.869, 8.301, 5.02], [1.016, 7.517, 12.771], [10.222, 1.77, 7.327], [1.632, 1.139, 12.131], [8.152, 2.26, 11.285], [4.974, 5.5, 10.642], [7.6, 8.695, 7.306], [8.968, 0.473, 9.361], [2.43, 9.941, 6.931], [9.214, 3.49, 11.219], [3.564, 3.025, 17.854], [0.594, 3.177, 18.034], [5.815, 5.87, 20.046], [5.715, 9.335, 23.728], [5.348, 4.112, 17.452], [2.189, 8.204, 19.747], [2.217, 9.338, 23.73], [0.58, 0.55, 18.152], [9.242, 8.321, 19.862], [9.271, 9.808, 18.406], [5.541, 3.102, 19.468], [3.962, 6.932, 21.725], [7.538, 8.559, 18.051], [5.669, 8.324, 19.735], [3.96, 2.934, 23.301], [9.213, 6.896, 23.686], [0.464, 9.657, 21.916], [2.214, 4.083, 23.739], [7.301, 0.71, 17.998], [5.711, 1.642, 23.672], [3.16, 2.356, 14.113], [2.214, 10.772, 22.196], [0.456, 1.686, 21.716], [5.716, 10.773, 22.199], [3.96, 1.682, 21.716], [0.353, 8.544, 17.894], [9.215, 10.776, 22.202], [9.215, 9.34, 23.734], [9.189, 5.75, 20.091], [3.965, 9.655, 21.91], [7.464, 1.686, 21.72], [3.965, 8.188, 23.306], [0.454, 1.917, 19.634], [7.264, 2.056, 19.589], [0.461, 2.934, 23.306], [2.155, 4.489, 18.458], [5.708, 4.083, 23.729], [0.392, 7.108, 19.577], [7.541, 7.05, 19.666], [9.304, 4.331, 18.029], [7.466, 8.189, 23.307], [9.187, 0.55, 20.003], [5.712, 5.523, 22.205], [2.212, 5.524, 22.212], [4.031, 6.999, 19.566], [0.414, 5.702, 18.108], [0.464, 8.19, 23.311], [9.212, 1.644, 23.677], [3.957, 5.558, 18.146], [2.212, 0.485, 20.059], [3.955, 0.43, 18.146], [9.214, 5.526, 22.213], [7.467, 6.934, 21.724], [2.174, 9.673, 18.404], [9.104, 3.039, 19.571], [5.747, 0.557, 20.04], [7.464, 4.408, 21.919], [7.468, 9.657, 21.914], [2.201, 5.769, 20.07], [2.214, 6.895, 23.682], [9.219, 3.198, 16.252], [2.21, 1.641, 23.667], [0.463, 4.41, 21.924], [5.717, 6.893, 23.677], [5.664, 9.718, 18.364], [0.579, 1.768, 14.759], [3.959, 4.406, 21.914], [7.462, 2.937, 23.306], [9.211, 4.085, 23.738], [3.885, 1.889, 19.596], [2.194, 3.05, 19.97], [0.46, 6.937, 21.728], [5.161, 3.044, 15.766], [8.115, 1.712, 16.318], [0.1, 8.865, 15.486], [2.113, 5.617, 14.905], [2.705, 7.334, 15.776], [8.474, 7.537, 15.363], [5.772, 8.737, 16.341], [2.309, 9.868, 16.218], [3.896, 8.452, 17.876], [5.354, 1.627, 12.432], [8.036, 6.075, 17.875], [2.122, 1.85, 16.401], [7.292, 3.25, 17.726], [8.773, 5.078, 11.253], [7.08, 1.572, 14.849], [1.292, 2.576, 13.366], [4.422, 8.167, 13.953], [0.928, 9.152, 13.037], [3.87, 8.798, 15.746], [4.97, 1.793, 14.348], [1.544, 4.494, 13.537], [6.046, 5.738, 16.285], [9.145, 10.592, 16.381], [3.865, 5.6, 14.182], [7.146, 7.233, 16.48]]}, "run_times": ["melt and quench of 2 cells with the learned potential PET-MAD, 64 runs (169 atoms): 3,051 to 6,367 s each on 4 vCPUs (AMD EPYC).", "r²SCAN relaxation, 128 runs (169 atoms): 98 to 828 s each on 16 vCPUs (AMD EPYC, Intel Xeon).", "HSE06 single point, 3 runs (169 atoms): 492 to 898 s each on 16 vCPUs (AMD EPYC, Intel Xeon)."]}